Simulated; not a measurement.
{"formula": "Mg6Rh2Ag", "space_group": "P4_2/mnm", "property": "plasma frequency and Fermi velocity", "method": {"name": "r²SCAN", "program": "The DFT code and BoltzTraP2 26.3.1", "known_error": "In our tests on 28 metals, its plasma frequencies missed the measured ones by 13% in the median and were mostly too high, most of all in the magnets Fe and FeSn, at 1.7 and 2.6 times the measured."}, "notes": ["BoltzTraP2 interpolated the bands from 3024 irreducible k-points. The sums over the Fermi surface are at 300 K, without spin–orbit coupling. The plasma frequency is Drude's, unscreened. All electrons are taken to have one mean free path λ, which isn't calculated. Correlations that make electrons heavier are left out."], "structure": {"cell": {"a": 8.482, "c": 4.337}, "sites": [["Mg", "4f", 0.3634, 0.3634, 0], ["Mg", "8i", 0.0252, 0.317, 0], ["Rh", "4g", 0.3057, 0.6943, 0], ["Ag", "2a", 0, 0, 0]], "relaxed_in": "r²SCAN", "starting_structure": "a calculated one from the Alexandria database"}, "values": {"plasma_frequency_eV": 4.57, "rms_fermi_velocity_1e5_m_per_s": 5.83, "resistivity_times_mean_free_path_1e-16_ohm_m2": 14.8, "lowest_plasma_frequency_eV": 4.27, "highest_plasma_frequency_eV": 5.11, "resistivity_times_mean_free_path_along_best_axis_1e-16_ohm_m2": 12.4, "resistivity_times_mean_free_path_along_worst_axis_1e-16_ohm_m2": 16.3}, "ground_state": {"method": "r²SCAN", "program": "dft", "energy_above_hull_meV_per_atom": 44, "magnetic_order": "none"}, "notes_on_the_results": {"notes": ["The plasma frequency is 4.27 eV in the ab plane and 5.11 along c, with a root mean square of 4.57. On their own k-mesh, these sums have 0.41 states per eV and atom at the Fermi level.", "The resistivity times λ is 16.3 × 10⁻¹⁶ Ω m² in the ab plane and 12.4 along c, with a harmonic mean of 14.8."]}, "run_times": {"this_property": ["r²SCAN single point with band energies, 13 runs (18 atoms, 160 k-points): from 7 s (bands at 80 k-points) to 97 s (bands at 1,008 k-points) on 16 vCPUs, summing to 8.9 min.", "BoltzTraP2, band interpolation and Boltzmann transport, 6 runs (18 atoms, 8 bands): from 7 s (80 irreducible k-points) to 1.7 min (3,024 irreducible k-points) on 4 vCPUs (AMD EPYC), summing to 2.6 min.", "Together these used 2.5 vCPU-hours."]}}